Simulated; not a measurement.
{"formula": "K2Na3P3O10", "space_group": "C2/c", "property": "relaxed structure and formation energy", "method": {"name": "r²SCAN", "program": "dft", "known_error": "On oxides and halides in our tests, it missed measured formation enthalpies by 0.07 eV per atom and volumes by 1% on average. Its competing phases and elements may have used any of our builds. Put on one zero, their energies agreed within 0.13 meV per atom in nine of ten, but about one magnetic run in fifty ended in another state."}, "notes": ["A learned potential took the relaxation's first steps, and DFT finished it. No distortion of lower symmetry was looked for, except any that an order of spins or orbitals brings, so the crystal may be unstable against one.", "The hull is built from a list of measured and predicted phases of these elements, in the same method. Most of those were relaxed by a learned potential and then loosely by DFT, which in a few left the potential's cell as it was.", "A label such as Na1 counts that element's sites, in the structure's order.", "The formation energy is relative to bcc K, bcc Na, black P (measured enthalpies usually start from red P or else from white P, which lies higher) and O₂ molecules.", "Our list of phases has no other structure of this formula, so none was compared.", "The gap in r²SCAN is typically 20 to 30% too narrow, by our tests."], "structure": {"cell": {"a": 9.813, "b": 5.587, "c": 18.608, "beta": 96.16}, "sites": [["K", "8f", 0.0946, 0.2235, 0.5774], ["Na", "4c", 0.25, 0.25, 0], ["Na", "8f", 0.2193, 0.1885, 0.8297], ["P", "4e", 0, 0.4044, 0.25], ["P", "8f", 0.0677, 0.2743, 0.399], ["O", "8f", 0.0457, 0.211, 0.3116], ["O", "8f", 0.0749, 0.2817, 0.0768], ["O", "8f", 0.1218, 0.4562, 0.7308], ["O", "8f", 0.1429, 0.4888, 0.9054], ["O", "8f", 0.1516, 0.062, 0.4288]], "relaxed_in": "r²SCAN", "before_relaxation": {"source": "a measured one from the Crystallography Open Database", "space_group": "C2/c", "cell": {"a": 9.887, "b": 5.633, "c": 18.658, "beta": 96.2}, "sites": [["K", "8f", 0.0945, 0.2278, 0.5774], ["Na", "4c", 0.25, 0.25, 0], ["Na", "8f", 0.2182, 0.1917, 0.8276], ["P", "4e", 0, 0.4043, 0.25], ["P", "8f", 0.0678, 0.2706, 0.3987], ["O", "8f", 0.0451, 0.2142, 0.3114], ["O", "8f", 0.0728, 0.2757, 0.0768], ["O", "8f", 0.1202, 0.4581, 0.7307], ["O", "8f", 0.1423, 0.4957, 0.9064], ["O", "8f", 0.1511, 0.0592, 0.4268]]}}, "values": {"formation_energy_eV_per_atom": -2.45, "energy_above_hull_meV_per_atom": 0, "cohesive_energy_eV_per_atom": 4.87, "band_gap_eV": 5.23, "gap_is_direct": true, "least_direct_gap_eV": 5.23, "density_g_per_cm3": 2.62, "volume_Å3_per_atom": 14.09, "magnetic_order": "none", "dimensions_of_bonding": 3, "is_polar": false, "nearest_neighbours_Å": {"P–O": 1.5, "Na–O": 2.34, "K–O": 2.77}, "neighbours": {"K": "11 O (9 at 2.77 to 3.17 and 2 at 3.56 to 3.66 Å), 4 P at 3.26 to 3.31 Å and 3 Na (1 at 3.45, 1 at 3.52 and 1 at 3.53 Å) [1 more O at 3.91 Å]", "Na1": "6 O (2 at 2.34 and 4 at 2.36 Å) [NaO₆ octahedron, angles 83 to 97°]", "Na2": "6 O at 2.36 to 2.81 Å [1 more O at 3.30 Å]", "P1": "4 O (2 at 1.50 and 2 at 1.60 Å)", "P2": "4 O (3 at 1.51 and 1 at 1.66 Å) and 4 K at 3.26 to 3.31 Å", "O1": "2 P at 1.60 and 1.66 Å (124° apart), 1 Na at 2.81 Å and 1 K at 3.56 Å", "O2": "1 P at 1.51 Å, 2 Na at 2.36 and 2.53 Å and 3 K (1 at 2.77, 1 at 2.83 and 1 at 3.17 Å)", "O3": "1 P at 1.50 Å, 2 Na at 2.40 and 2.48 Å and 1 K at 3.12 Å", "O4": "1 P at 1.51 Å, 2 Na at 2.36 Å and 2 K at 2.81 and 2.88 Å", "O5": "1 P at 1.51 Å, 2 Na at 2.34 and 2.46 Å and 3 K (1 at 2.78, 1 at 2.89 and 1 at 3.02 Å)"}, "shortest_distances_of_other_pairs_Å": {"Na–Na": 3.17}, "lowest_mixture_of_other_formulas": [{"formula": "Na4P2O7", "space_group": "P2_12_12_1", "share_of_atoms": 0.542, "formation_energy_eV_per_atom": -2.422, "structure_is_from": "the Materials Project"}, {"formula": "K5P3O10", "space_group": "C2/c", "share_of_atoms": 0.25, "formation_energy_eV_per_atom": -2.455, "structure_is_by_analogy": true}, {"formula": "KPO3", "space_group": "P2_1/c", "share_of_atoms": 0.208, "formation_energy_eV_per_atom": -2.45, "structure_is_from": "the Materials Project"}], "energy_above_that_mixture_meV_per_atom": -14}, "measured": ["Measured at an unlisted temperature: a = 9.887 Å, b = 5.633 Å, c = 18.658 Å and β = 96.20° (Moutataouia et al., Acta Crystallographica E, 2012; COD 2234534). The relaxed volume is 1.8% smaller. In the measured cell, the relaxed fractional coordinates put every atom within 0.05 Å of its measured place.", "Measured: volume 14.35 Å³/atom (296 K, diffraction)."], "notes_on_the_results": {"notes": ["Through its 6 O, Na1 shares faces with 2 Na, and corners with 6 P. Through its 6 O, Na2 shares a face with 1 Na, an edge with 1 P, and corners with 2 Na (Na–O–Na 117°) and 5 P. Through its 4 O, P1 shares corners with 6 Na and 2 P (P–O–P 124°). Through its 4 O, P2 shares an edge with 1 Na, and corners with 5 Na and 1 P (P–O–P 124°). That count leaves out K.", "The relaxed crystal is itself among the listed phases, one from the Materials Project, and the Materials Project or the COD lists a sample in its space group.", "No moments survive from a start with parallel spins.", "The band gap is direct, at Γ."]}, "run_times": {"relaxation_and_ground_state": ["The learned potential PET-MAD, first guess at the structure, which DFT may not use (36 atoms): 16 s on 4 vCPUs (Intel Xeon).", "r²SCAN single point, 2 runs (36 atoms): 11 s (80 k-points) and 12 s (24 k-points, spin-polarised) on 16 vCPUs (AMD EPYC).", "r²SCAN relaxation (36 atoms, 24 k-points, 7 steps): 13 s on 16 vCPUs (AMD EPYC).", "r²SCAN single point with band energies, 2 runs (36 atoms, 24 k-points): 8 s (bands at 5 k-points) and 19 s (bands at 49 k-points) on 16 vCPUs (AMD EPYC).", "Together these used 18 vCPU-minutes."]}}